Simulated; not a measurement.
{"property": "formation energy and charge levels of a defect in a 2D semiconductor or insulator", "host": "monolayer HfS₂ (1T)", "formula": "HfS2", "defect": "an adatom of Ta", "symbol": "Ta_ad", "series": ["Adatoms on monolayer HfS₂, with what is put in changing", "Monolayers with Ta as an adatom, with the host changing"], "method": "Plane-wave PAW DFT in our DFT code, on a free-standing monolayer that repeats only in its plane, with no symmetry and no vibrations. r²SCAN+rVV10 made 93 rough relaxations in a cell of 36 sites at one k-point, from different sites, remade bonds, random moves and net spins, and from the lowest neutral shapes among 120 relaxations in a learned potential. The search had no starts from the learned potential PET-MAD. In 3,051 other cases its starts gave a neutral form over 0.1 eV (4% of a typical gap) below the other first starts' in 1.0%, and such a form of another defect in 2.4%. That test covered only neutral states. r²SCAN+rVV10 relaxed the lowest few at each charge in the main cell of 108 sites at Γ, and HSE06, which has no dispersion here, relaxed the lowest few of those, and each charge's shape at the next. r²SCAN+rVV10 also tried HSE06's lowest. rev-vdW-DF2 relaxed only r²SCAN+rVV10's lowest, or failing that HSE06's. Each of these three functionals has its own lattice, which is held. Forces were brought under 0.025 eV/Å. The charges from −2 to +2 were tried. The screened hybrid is a single point on HSE06's structure. It is r²SCAN with a share of exact exchange that follows the sheet's calculated screening, from 10% at short range to 100% at long range. Spin–orbit coupling is only in the values that name it, which are single points with any moment along the normal. Each listed charge's lowest state in the main cell was tested by our DFT code's search for lower electronic states. A charged cell is corrected to a lone defect by our own form of the dielectric-slab correction (after Komsa and others, Phys. Rev. X 4, 031044), with r²SCAN+rVV10's static polarisabilities and the far atoms' potentials.", "lab_check_and_known_error": "This kind missed its lab check for levels, sites and ionisation energies, and passed it for the type of doping. The levels were measured by tunnelling in Mo and W dichalcogenides on substrates, while these sheets are free, and are themselves uncertain by 0.1 to 0.35 eV. With spin–orbit shifts added, HSE06's one-electron levels missed 21 measured depths by 0.30 eV on average (14% of the gap, against a mark of 10%), mostly by being shallower, and ordered 87% of clearly different pairs rightly. Its charge transition levels missed 12 by 0.29 eV (15%), the screened hybrid's by 0.27 (14%), and both ordered only 55% rightly. HSE06 had the measured type of doping in 24 of 26 cases, and the site, shape or spin in 10 of 14, some of them measured on thicker crystals, and two hosts' ionisation energies missed by 3% on average. Before doubtful measurements were set aside those were 25 of 29, 10 of 15 and, for three hosts, 6%. No formation energy was checked against a measurement. In r²SCAN+rVV10, and mostly in Mo and W dichalcogenides, a cell about twice as large moved formation energies and levels by 0.02 eV on average (under 1% of the mean energy or gap), though a shallow carrier's can move by 0.2. In that functional VASP repeated 49 formation energies to 0.02 eV on average (0.7% of their mean size), and 99 levels to under 0.01 eV (0.3% of the gap). In 59 cases from across this kind, a search with three times the starts found an HSE06 state that was over 0.1 eV lower (4% of a typical gap) at 10 of 195 charges, by up to 0.85 eV, though at none in a Mo or W dichalcogenide.", "definitions": "A defect counts as named while its guests stay near their sites and no other atom leaves its own by most of a bond. Other defects of the same atoms, such as swaps, weren't searched in full. Charge transition levels are thermodynamic, between the lowest shapes and spins found at each charge, and include the weakly screened energy of charging a sheet in vacuum. Of the band gaps, only the screened hybrid's and G₀W₀'s have that energy too, so a level just beyond another method's edge (a negative depth) can be inside a free sheet's gap. The screened hybrid's depths can be a few tenths of an eV too large, as its gap is mostly wider than G₀W₀'s and lacks spin–orbit coupling. A substrate or a dielectric would narrow the gap, and make donors and acceptors shallower. A carrier spreads over the cell if its mean weight on the outer half of the atoms is over 60% of that on all. A charge that is only such a carrier isn't counted, and a method that doesn't hold a charge has no value for its levels. A defect that is positive at mid-gap acts as a donor, and one that is negative as an acceptor, while a neutral one may still be a deep trap. There two charges are given where a level lies within 0.1 eV, and a neutral defect's spread carrier counts as given up. The screening length is 2π times the in-plane polarisability. One-electron levels are Kohn–Sham eigenvalues above that method's valence band, aligned by the far atoms with no charge correction. They're among the ten bands on either side of the last filled one, less those that spread over the cell. Without spin or spin–orbit coupling each holds two electrons. HSE06's solid reservoirs have r²SCAN+rVV10's cells, which are scaled to its own minimum unless they hold layers, chains or molecules. In a limit that is rich in one of the host's elements, the monolayer sets the other's, and no further compound is considered. A method in which the monolayer is unstable against its elements has no such limits. Heights count from the bent sheet, and nearest atoms are in Å from the defect's middle, with z along the normal. Moments are Hirshfeld's. A small v is a vacancy.", "notes": ["At the charge -2, r²SCAN+rVV10 didn't hold a further electron at the defect.", "The charge +3 wasn't tried, and may be stable too."], "host_values": {"lattice_constants_Å": {"HSE06": [3.649], "r²SCAN+rVV10": [3.633], "rev-vdW-DF2": [3.629]}, "bonds_in_HSE06_Å": {"Hf–S": [2.55]}, "band_gap_eV": {"HSE06": 2.18, "screened hybrid": 3.05, "r²SCAN+rVV10": 1.63, "rev-vdW-DF2": 1.22, "r²SCAN+rVV10 with spin–orbit coupling": 1.56, "G₀W₀ from r²SCAN, on HSE06's structure": 3.04}, "valence_band_from_the_vacuum_eV": {"HSE06": -7.06, "screened hybrid": -7.5, "r²SCAN+rVV10": -6.71, "rev-vdW-DF2": -6.52, "r²SCAN+rVV10 with spin–orbit coupling": -6.64}, "static_screening_length_in_r²SCAN+rVV10_Å": 101.8, "carriers_trapped_by_the_perfect_sheet": {"about": "In the same cells and methods, the sheet with no defect was searched for a pair of holes or of electrons that traps itself, from joined atoms and broken bonds, and in HSE06 for a single carrier, from a few distortions. A positive depth means that they are lower trapped than in the band, and a negative one that the state is metastable. No barrier to trapping was calculated, and none of this was checked against a measurement.", "states": [{"carriers": "two holes", "structure_in_HSE06": "Of the host's atoms, these have drawn together: S–S from 3.65 to 2.09 Å. Of the host's atoms, these have drawn apart: Hf–S from 2.55 to 3.66 Å (×2). The sheet bends by 0.2 Å across the cell.", "transition": "(+2/0)", "above_the_valence_band_eV": {"HSE06": -0.27, "screened hybrid": 0.06, "r²SCAN+rVV10": -0.7}}]}, "formation_energy_eV_per_formula_unit": {"HSE06": -5.32, "r²SCAN+rVV10": -5.21, "rev-vdW-DF2": -4.72}}, "formation_energy_when_neutral_eV": {"caution": "Some of these results are doubtful; see the notes after them.", "from bcc Ta": {"HSE06": 2.94, "r²SCAN+rVV10": 3.01, "rev-vdW-DF2": 2.65}, "notes_on_the_results": {"caution": ["The defect overlaps its images, so this value depends on the cell's size. In r²SCAN+rVV10 it moves by +0.14 eV from Γ to the zone's boundary."]}}, "energy_released_as_the_free_neutral_atom_joins_the_sheet_eV": {"HSE06": 4.63, "r²SCAN+rVV10": 5.29, "rev-vdW-DF2": 5.6}, "charge_with_the_Fermi_level_at_mid_gap": {"HSE06": "+1", "screened hybrid": "+1", "r²SCAN+rVV10": "+1", "rev-vdW-DF2": "+1 or 0"}, "charges_stable_within_the_gap": {"HSE06": [2, 1, 0, -1], "screened hybrid": [2, 1, 0, -1]}, "charge_transition_levels": [{"transition": "(+2/+1)", "from_the_vacuum_eV": {"HSE06": -6.17, "screened hybrid": -6.16, "r²SCAN+rVV10": -6.2, "rev-vdW-DF2": -6.43, "r²SCAN+rVV10 with spin–orbit coupling": -6.19}, "above_the_valence_band_eV": {"HSE06": 0.89, "screened hybrid": 1.33, "r²SCAN+rVV10": 0.51, "rev-vdW-DF2": 0.09, "r²SCAN+rVV10 with spin–orbit coupling": 0.46}, "below_the_conduction_band_eV": {"HSE06": 1.29, "screened hybrid": 1.72, "r²SCAN+rVV10": 1.11, "rev-vdW-DF2": 1.13, "r²SCAN+rVV10 with spin–orbit coupling": 1.11}}, {"transition": "(+1/0)", "from_the_vacuum_eV": {"HSE06": -5.79, "screened hybrid": -5.79, "r²SCAN+rVV10": -5.8, "rev-vdW-DF2": -5.96, "r²SCAN+rVV10 with spin–orbit coupling": -5.79}, "above_the_valence_band_eV": {"HSE06": 1.27, "screened hybrid": 1.71, "r²SCAN+rVV10": 0.91, "rev-vdW-DF2": 0.56, "r²SCAN+rVV10 with spin–orbit coupling": 0.85}, "below_the_conduction_band_eV": {"HSE06": 0.92, "screened hybrid": 1.35, "r²SCAN+rVV10": 0.71, "rev-vdW-DF2": 0.66, "r²SCAN+rVV10 with spin–orbit coupling": 0.72}}, {"transition": "(0/-1)", "from_the_vacuum_eV": {"HSE06": -5.46, "screened hybrid": -5.47, "r²SCAN+rVV10": -5.47, "rev-vdW-DF2": -5.61, "r²SCAN+rVV10 with spin–orbit coupling": -5.47}, "above_the_valence_band_eV": {"HSE06": 1.6, "screened hybrid": 2.03, "r²SCAN+rVV10": 1.23, "rev-vdW-DF2": 0.91, "r²SCAN+rVV10 with spin–orbit coupling": 1.17}, "below_the_conduction_band_eV": {"HSE06": 0.58, "screened hybrid": 1.03, "r²SCAN+rVV10": 0.39, "rev-vdW-DF2": 0.31, "r²SCAN+rVV10 with spin–orbit coupling": 0.39}}], "agreement_of_the_methods": "HSE06, r²SCAN+rVV10 and rev-vdW-DF2 agree on the sign of the formation energy from the elements, and span 0.36 eV, or 12% of the largest. HSE06, screened hybrid, r²SCAN+rVV10 and rev-vdW-DF2 agree on its charge at mid-gap, though a level lies close to there. From the vacuum, the 4 functionals' (+2/+1) levels span 0.27 eV, or 12% of HSE06's gap. From the vacuum, the 4 functionals' (+1/0) levels span 0.17 eV, or 8% of HSE06's gap. From the vacuum, the 4 functionals' (0/-1) levels span 0.15 eV, or 7% of HSE06's gap.", "states": [{"charge": 2, "method": "HSE06", "net_spin_μB": 3, "structure": "One Ta lies 0.87 Å beyond the sheet's outer plane of atoms, in line with a site of S on the sheet's far side along the normal, with 3 S at 2.34 Å and 3 Hf at 3.21 Å.", "largest_moments_μB": ["Ta 1.69", "S 0.15", "S 0.15", "S 0.15", "Hf 0.13", "Hf 0.13", "Hf 0.13"], "Bader_charges_e": ["Ta +1.42"], "one_electron_levels_in_the_gap_eV": {"HSE06": ["0.12: up, filled, 62% on Ta, 32% on S, 6% on Hf", "0.76 (×2): up, filled, 46% on S, 37% on Ta, 17% on Hf", "1.94 (×2): down, empty, 46% on Hf, 43% on S, 12% on Ta", "1.99: down, empty, 46% on Hf, 41% on S, 13% on Ta"], "r²SCAN+rVV10 with spin–orbit coupling": ["0.00: filled", "0.60 (×2): filled", "1.31 (×2): empty", "1.36: empty"]}, "charge_correction_eV": 2.13, "nearest_atoms": ["Ta 0.00 0.00 2.30", "S 1.91 1.10 1.52", "S -0.01 -2.20 1.52", "S -1.91 1.10 1.52", "Hf -1.89 -1.09 -0.06", "Hf 1.87 -1.08 -0.07", "Hf 0.00 2.17 -0.06", "S -0.01 0.00 -1.39"], "next_states_found": [{"higher_by_eV": {"HSE06": 0.13}, "net_spin_μB": 1, "structure": "One Ta lies 0.83 Å beyond the sheet's outer plane of atoms, in line with a site of S on the sheet's far side along the normal, with 3 S at 2.30 Å and 3 Hf at 3.03 (×2) and 3.38 Å."}]}, {"charge": 1, "method": "HSE06", "net_spin_μB": 2, "structure": "One Ta lies 0.80 Å beyond the sheet's outer plane of atoms, in line with a site of S on the sheet's far side along the normal, with 3 S at 2.33 Å and 3 Hf at 3.05 Å.", "largest_moments_μB": ["Ta 0.87", "Hf 0.14", "Hf 0.14", "Hf 0.14", "S 0.11", "S 0.10", "S 0.10"], "Bader_charges_e": ["Ta +1.20"], "one_electron_levels_in_the_gap_eV": {"HSE06": ["0.40: up, filled, 44% on Ta, 37% on S, 19% on Hf", "0.73 (×2): up, filled, 45% on S, 32% on Ta, 23% on Hf", "0.73: down, filled, 42% on Ta, 36% on S, 22% on Hf", "1.82 (×2): down, empty, 42% on Hf, 40% on S, 17% on Ta"], "r²SCAN+rVV10 with spin–orbit coupling": ["0.30: filled", "0.43: filled", "0.55: filled", "0.62: filled", "1.22 (×2): empty"]}, "charge_correction_eV": 0.59, "nearest_atoms": ["Ta 0.00 0.00 2.24", "S 1.94 1.12 1.58", "S -0.01 -2.24 1.58", "S -1.94 1.11 1.58", "Hf 0.00 2.03 -0.03", "Hf 1.76 -1.02 -0.03", "Hf -1.77 -1.02 -0.03", "S -0.01 0.00 -1.57"], "next_states_found": [{"higher_by_eV": {"HSE06": 0.08}, "net_spin_μB": 0, "structure": "One Ta lies 0.82 Å beyond the sheet's outer plane of atoms, in line with a site of S on the sheet's far side along the normal, with 3 S at 2.32 (×2) and 2.34 Å and 3 Hf at 2.94 (×2) and 3.40 Å."}]}, {"charge": 0, "method": "HSE06", "net_spin_μB": 1, "structure": "One Ta lies 0.80 Å beyond the sheet's outer plane of atoms, in line with a site of S on the sheet's far side along the normal, with 3 S at 2.34 Å and 3 Hf at 2.95 (×2) and 3.13 Å.", "largest_moments_μB": ["Ta 0.44", "Hf 0.14", "S 0.07", "S 0.07"], "Bader_charges_e": ["Ta +1.08"], "one_electron_levels_in_the_gap_eV": {"HSE06": ["0.51: up, filled, 43% on Ta, 36% on S, 22% on Hf", "0.87 (×2): up, filled, 41% on S, 30% on Ta, 29% on Hf", "0.67: down, filled, 40% on Ta, 36% on S, 25% on Hf", "1.02: down, filled, 38% on S, 33% on Hf, 28% on Ta", "1.78: down, empty, 42% on Hf, 40% on S, 18% on Ta"], "r²SCAN+rVV10 with spin–orbit coupling": ["0.33: filled", "0.44: filled", "0.65: filled", "0.69: filled", "0.83: filled", "1.15: empty"]}, "nearest_atoms": ["Ta 0.00 0.00 2.25", "S 1.98 1.04 1.56", "S 0.09 -2.24 1.56", "S -1.94 1.12 1.54", "Hf -1.69 -1.02 0.06", "Hf 0.04 1.97 0.06", "Hf 1.83 -1.06 -0.06", "S 0.03 -0.02 -1.54"], "next_states_found": [{"higher_by_eV": {"HSE06": 0.15}, "net_spin_μB": 1, "structure": "One Ta lies 0.76 Å beyond the sheet's outer plane of atoms, in line with a site of S on the sheet's far side along the normal, with 3 S at 2.35 Å and 3 Hf at 3.01 (×2) and 3.04 Å."}]}, {"charge": -1, "method": "HSE06", "net_spin_μB": 0, "structure": "One Ta lies 0.79 Å beyond the sheet's outer plane of atoms, in line with a site of S on the sheet's far side along the normal, with 3 S at 2.35 Å and 3 Hf at 2.96 Å.", "Bader_charges_e": ["Ta +0.97"], "one_electron_levels_in_the_gap_eV": {"HSE06": ["0.62: filled, 39% on Ta, 35% on S, 26% on Hf", "0.99 (×2): filled, 38% on S, 34% on Hf, 28% on Ta"], "r²SCAN+rVV10 with spin–orbit coupling": ["0.41 (×2): filled", "0.76 (×2): filled", "0.79 (×2): filled"]}, "charge_correction_eV": 0.35, "nearest_atoms": ["Ta 0.00 0.00 2.25", "S 1.94 1.12 1.55", "S 0.00 -2.24 1.56", "S -1.94 1.12 1.55", "Hf 1.73 -1.00 0.07", "Hf -1.73 -1.00 0.07", "Hf 0.00 1.99 0.06", "S 0.00 -0.01 -1.52"]}], "lowest_neutral_shapes_of_the_search": [{"method": "r²SCAN+rVV10, roughly, in the small cell", "above_the_lowest_eV": 0.0, "net_spin_μB": 1, "structure": "One Ta lies 0.79 Å beyond the sheet's outer plane of atoms, in line with a site of S on the sheet's far side along the normal, with 3 S at 2.34 Å and 3 Hf at 2.94 (×2) and 3.12 Å."}, {"method": "r²SCAN+rVV10, roughly, in the small cell", "above_the_lowest_eV": 0.85, "net_spin_μB": 1, "structure": "One S lies 0.76 Å outwards and 0.77 Å sideways from a site of S, with 1 Ta at 2.30 Å and 2 Hf at 2.62 Å. From it, that site's other neighbours are 1 Hf at 4.05 Å. One Ta lies 0.55 Å beyond the sheet's outer plane of atoms, in a hollow, with 3 S at 2.30, 2.41 and 2.43 Å and 3 Hf at 2.63, 3.35 and 3.49 Å. The sheet bends by 0.2 Å across the cell."}, {"method": "r²SCAN+rVV10, roughly, in the small cell", "above_the_lowest_eV": 0.97, "net_spin_μB": 1, "structure": "One Ta lies 0.94 Å beyond the sheet's outer plane of atoms, in line with a site of Hf along the normal, with 3 S at 2.35 Å and 1 Hf at 2.59 Å."}], "run_times": ["r²SCAN+rVV10 single point in our DFT code (36 atoms): 14 s on 4 vCPUs (AMD EPYC).", "r²SCAN+rVV10 rough relaxations of the search, up to eight in turn, in our DFT code, 17 runs (37 atoms): 120 to 4,767 s each on 4 vCPUs (AMD EPYC 9755).", "relaxations with a learned potential, and not DFT (37 atoms): 9 s on one shared H100.", "r²SCAN+rVV10 single point in our DFT code, 6 runs (108 to 109 atoms): 43 to 225 s each on 16 vCPUs (AMD EPYC, AMD EPYC 9755).", "r²SCAN+rVV10 relaxation in our DFT code, 10 runs (109 atoms): 178 to 774 s each on 16 vCPUs (AMD EPYC 9755, Intel Xeon Platinum 8488C).", "HSE06 single point in our DFT code (108 atoms): 17 s on one H200.", "HSE06 relaxation in our DFT code, 11 runs (109 atoms): 15 to 48 s each on one H100.", "HSE06 search for a lower electronic state in our DFT code, 5 runs (109 atoms): 44 to 91 s each on one H100.", "r²SCAN+rVV10 search for a lower electronic state in our DFT code, 5 runs (109 atoms): 486 to 2,802 s each on 16 vCPUs (AMD EPYC 9755).", "screened hybrid single point in our DFT code (108 atoms): 38 s on one H200.", "screened hybrid single point with a search for a lower electronic state in our DFT code, 4 runs (109 atoms): 53 to 140 s each on one H100.", "rev-vdW-DF2 single point in our DFT code (108 atoms): 30 s on 16 vCPUs (AMD EPYC).", "rev-vdW-DF2 relaxation with a search for a lower electronic state in our DFT code, 4 runs (109 atoms): 159 to 415 s each on 16 vCPUs (AMD EPYC 9755, Intel Xeon 6975P-C).", "r²SCAN+rVV10 spin–orbit single point in our DFT code (108 atoms): 22 s on one H100.", "r²SCAN+rVV10 spin–orbit single point with a search for a lower electronic state in our DFT code, 4 runs (109 atoms): 22 to 47 s each on one H100."]}